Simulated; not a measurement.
{"formula": "Pd8ZnAl2", "space_group": "C2/m", "property": "plasma frequency and Fermi velocity", "method": {"name": "r²SCAN", "program": "The DFT code and BoltzTraP2 26.3.1", "known_error": "In our tests on 28 metals, its plasma frequencies missed the measured ones by 13% in the median and were mostly too high, most of all in the magnets Fe and FeSn, at 1.7 and 2.6 times the measured."}, "notes": ["BoltzTraP2 interpolated the bands from 8294 irreducible k-points. The sums over the Fermi surface are at 300 K, without spin–orbit coupling. The plasma frequency is Drude's, unscreened. All electrons are taken to have one mean free path λ, which isn't calculated. Correlations that make electrons heavier are left out."], "structure": {"cell": {"a": 13.468, "b": 4.071, "c": 6.159, "beta": 108.66}, "sites": [["Pd", "4i", 0.1039, 0, 0.4656], ["Pd", "4i", 0.1753, 0, 0.9313], ["Pd", "4i", 0.3443, 0, 0.7803], ["Pd", "4i", 0.4598, 0, 0.2657], ["Zn", "2a", 0, 0, 0], ["Al", "4i", 0.2831, 0, 0.3421]], "relaxed_in": "r²SCAN", "starting_structure": "a calculated one from the Alexandria database"}, "values": {"plasma_frequency_eV": 5.02, "rms_fermi_velocity_1e5_m_per_s": 6.46, "resistivity_times_mean_free_path_1e-16_ohm_m2": 13.5, "lowest_plasma_frequency_eV": 4.46, "highest_plasma_frequency_eV": 5.63, "resistivity_times_mean_free_path_along_best_axis_1e-16_ohm_m2": 11.4, "resistivity_times_mean_free_path_along_worst_axis_1e-16_ohm_m2": 15.0}, "ground_state": {"method": "r²SCAN", "program": "dft", "energy_above_hull_meV_per_atom": 27, "magnetic_order": "none"}, "notes_on_the_results": {"notes": ["The plasma frequency is 5.63 eV at 20° from a, 4.91 at 20° from the normal to the ab plane and 4.46 along b, with a root mean square of 5.02. On their own k-mesh, these sums have 0.34 states per eV and atom at the Fermi level.", "The resistivity times λ is 11.4 × 10⁻¹⁶ Ω m² at 13° from [10−1], 14.8 along b and 15.0 at 29° from [101], with a harmonic mean of 13.5."]}, "run_times": {"this_property": ["r²SCAN single point with band energies, 19 runs (11 atoms, 336 k-points): from 12 s (bands at 320 k-points) to 68 s (bands at 921 k-points) on 16 vCPUs, summing to 10 min.", "BoltzTraP2, band interpolation and Boltzmann transport, 4 runs (11 atoms, 7 bands): from 9 s (128 irreducible k-points) to 63 s (2,831 irreducible k-points) on 4 vCPUs (AMD EPYC), summing to 97 s.", "BoltzTraP2, band interpolation and Boltzmann transport (11 atoms, 7 bands, 8,294 irreducible k-points): 3.2 min on 32 vCPUs (Intel Xeon).", "Together these used 4.6 vCPU-hours."]}}